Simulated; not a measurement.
{"material": "amorphous Nb₀.₈Mg₀.₂O₁.₆N₀.₄ on GaN", "family": "amorphous insulators on GaN and silicon carbide", "design": {"channel": "GaN", "host": "Nb", "guest": "Mg", "share": 0.2, "nitrogen": 0.2}, "what": "one periodic stack of amorphous Nb₀.₈Mg₀.₂O₁.₆N₀.₄ and GaN(0001), with two interfaces", "formula": "Ga120Mg7Nb28H18N136O62", "method": "Quenched from the melt with the learned potential PET-MAD, and partly relaxed in r²SCAN with the channel's inner planes held. The barriers use this stack's line-up, HSE06 edges for the channel, and dielectric-dependent PBE0 edges for the vibrating glass. The channel is two mirrored halves, whose backs are capped with hydrogen and face each other across a gap.", "check_against_measurements": {"summary": "Barriers for holes were compared with 18 photoemission values from three groups, mostly of simple oxides on GaN. A change of insulator within one group's values was 0.63 eV off, against 1.03 eV for predicting no change, but among the metal oxides alone it was hardly better than predicting no change. Barriers for electrons failed the same check (1.6 eV off, no better than no change), and oxynitrides, the interface's own dipole and the other properties are unchecked.", "properties": {"barrier for holes": {"bar": "missed, with an error in a change of 0.63 eV, where 0.5 was allowed and predicting no change gives 1.03", "least_change_taken_as_resolved": "0.65 eV"}}, "failed": {"barrier for electrons": "an error in a change of 1.63 eV, against a bar of 0.50 and 1.60 for predicting no change"}}, "known_limit": "Against 12 measured cases on GaN and SiC, ten of this method's conduction edges were within about 0.8 eV, as often high as low. MgO's was about 3 eV too low, and that of an oxide of Al and Ti 1.5 eV too high. So a change in the barrier for electrons between insulators was no better than predicting none.", "caveats": ["By our own rule, a cell is partly crystallised if its cations' strongest Bragg peak is over half a perfect crystal's. Glassy ones have 0.15 to 0.4 of it, and some lie between.", "The hybrid's gaps of these glasses can miss those of real films by about 2 eV either way. Silica's is 9.9 eV against a measured 8.9 (Afanas'ev and Stesmans, 2000), and MgO's barriers on GaN are 2.3 eV for holes and 0.1 for electrons, against a measured 1.2 and 2.8 (Supardan and colleagues, 2019)."], "quench_ps": 14.1, "partly_crystallised": false, "strongest_bragg_peak_of_the_cations": 0.298, "barriers_ev": {"electrons": 0.512, "holes": 0.353}, "r2scan_gap_at_one_k_point_ev": 2.154, "largest_force_left_ev_angstrom": 0.115, "structure_from_learned_potential": {"lattice_angstrom": [[9.567, 5.524, 0.0], [-9.567, 5.524, 0.0], [0.0, 0.0, 46.261]], "sites_fractional": [["Ga", 0.9948, 0.4999, 0.6043], ["Ga", 0.1618, 0.829, 0.6067], ["Ga", 0.9977, 0.9989, 0.6078], ["Ga", 0.1664, 0.3394, 0.6091], ["Ga", 0.3353, 0.6694, 0.6046], ["Ga", 0.3286, 0.161, 0.6065], ["Ga", 0.496, 0.4969, 0.6048], ["Ga", 0.6677, 0.8333, 0.6049], ["Ga", 0.4998, 0.998, 0.6059], ["Ga", 0.6647, 0.3329, 0.6049], ["Ga", 0.8294, 0.6643, 0.6052], ["Ga", 0.8329, 0.1655, 0.6051], ["N", 0.1657, 0.6654, 0.5925], ["N", 0.3313, 0.9945, 0.593], ["N", 0.1635, 0.1701, 0.5946], ["N", 0.331, 0.4996, 0.5926], ["N", 0.5016, 0.8338, 0.5918], ["N", 0.494, 0.3278, 0.5924], ["N", 0.6623, 0.6643, 0.5918], ["N", 0.8352, 0.0005, 0.5919], ["N", 0.6657, 0.1664, 0.5926], ["N", 0.8291, 0.4991, 0.591], ["N", 0.9976, 0.8329, 0.5925], ["N", 0.9994, 0.3339, 0.5935], ["Ga", 0.1667, 0.6671, 0.5501], ["Ga", 0.3331, 0.9991, 0.5505], ["Ga", 0.1658, 0.1674, 0.5513], ["Ga", 0.3326, 0.4993, 0.5502], ["Ga", 0.5006, 0.8336, 0.5498], ["Ga", 0.4989, 0.3322, 0.5501], ["Ga", 0.6662, 0.6665, 0.5498], ["Ga", 0.8343, 1.0, 0.55], ["Ga", 0.6665, 0.1666, 0.5501], ["Ga", 0.8326, 0.5001, 0.5494], ["Ga", 0.9999, 0.8337, 0.5504], ["Ga", 0.0006, 0.3333, 0.5505], ["N", 0.0, 0.5, 0.5365], ["N", 0.1667, 0.8333, 0.5365], ["N", 0.0, 0.0, 0.5365], ["N", 0.1667, 0.3333, 0.5365], ["N", 0.3333, 0.6667, 0.5365], ["N", 0.3333, 0.1667, 0.5365], ["N", 0.5, 0.5, 0.5365], ["N", 0.6667, 0.8333, 0.5365], ["N", 0.5, 0.0, 0.5365], ["N", 0.6667, 0.3333, 0.5365], ["N", 0.8333, 0.6667, 0.5365], ["N", 0.8333, 0.1667, 0.5365], ["Ga", 0.0, 0.5, 0.4942], ["Ga", 0.1667, 0.8333, 0.4942], ["Ga", 0.0, 0.0, 0.4942], ["Ga", 0.1667, 0.3333, 0.4942], ["Ga", 0.3333, 0.6667, 0.4942], ["Ga", 0.3333, 0.1667, 0.4942], ["Ga", 0.5, 0.5, 0.4942], ["Ga", 0.6667, 0.8333, 0.4942], ["Ga", 0.5, 0.0, 0.4942], ["Ga", 0.6667, 0.3333, 0.4942], ["Ga", 0.8333, 0.6667, 0.4942], ["Ga", 0.8333, 0.1667, 0.4942], ["N", 0.1667, 0.6667, 0.4804], ["N", 0.3333, 1.0, 0.4804], ["N", 0.1667, 0.1667, 0.4804], ["N", 0.3333, 0.5, 0.4804], ["N", 0.5, 0.8333, 0.4804], ["N", 0.5, 0.3333, 0.4804], ["N", 0.6667, 0.6667, 0.4804], ["N", 0.8333, 1.0, 0.4804], ["N", 0.6667, 0.1667, 0.4804], ["N", 0.8333, 0.5, 0.4804], ["N", 0.0, 0.8333, 0.4804], ["N", 1.0, 0.3333, 0.4804], ["Ga", 0.1667, 0.6667, 0.4381], ["Ga", 0.3333, 1.0, 0.4381], ["Ga", 0.1667, 0.1667, 0.4381], ["Ga", 0.3333, 0.5, 0.4381], ["Ga", 0.5, 0.8333, 0.4381], ["Ga", 0.5, 0.3333, 0.4381], ["Ga", 0.6667, 0.6667, 0.4381], ["Ga", 0.8333, 1.0, 0.4381], ["Ga", 0.6667, 0.1667, 0.4381], ["Ga", 0.8333, 0.5, 0.4381], ["Ga", 0.0, 0.8333, 0.4381], ["Ga", 1.0, 0.3333, 0.4381], ["N", 0.0, 0.5, 0.4242], ["N", 0.1667, 0.8333, 0.4242], ["N", 0.0, 0.0, 0.4242], ["N", 0.1667, 0.3333, 0.4242], ["N", 0.3333, 0.6667, 0.4242], ["N", 0.3333, 0.1667, 0.4242], ["N", 0.5, 0.5, 0.4242], ["N", 0.6667, 0.8333, 0.4242], ["N", 0.5, 0.0, 0.4242], ["N", 0.6667, 0.3333, 0.4242], ["N", 0.8333, 0.6667, 0.4242], ["N", 0.8333, 0.1667, 0.4242], ["Ga", 0.0, 0.5, 0.3819], ["Ga", 0.1667, 0.8333, 0.3819], ["Ga", 0.0, 0.0, 0.3819], ["Ga", 0.1667, 0.3333, 0.3819], ["Ga", 0.3333, 0.6667, 0.3819], ["Ga", 0.3333, 0.1667, 0.3819], ["Ga", 0.5, 0.5, 0.3819], ["Ga", 0.6667, 0.8333, 0.3819], ["Ga", 0.5, 0.0, 0.3819], ["Ga", 0.6667, 0.3333, 0.3819], ["Ga", 0.8333, 0.6667, 0.3819], ["Ga", 0.8333, 0.1667, 0.3819], ["N", 0.1667, 0.6667, 0.3681], ["N", 0.3333, 1.0, 0.3681], ["N", 0.1667, 0.1667, 0.3681], ["N", 0.3333, 0.5, 0.3681], ["N", 0.5, 0.8333, 0.3681], ["N", 0.5, 0.3333, 0.3681], ["N", 0.6667, 0.6667, 0.3681], ["N", 0.8333, 1.0, 0.3681], ["N", 0.6667, 0.1667, 0.3681], ["N", 0.8333, 0.5, 0.3681], ["N", 0.0, 0.8333, 0.3681], ["N", 1.0, 0.3333, 0.3681], ["H", 0.3333, 1.0, 0.3461], ["H", 0.1667, 0.1667, 0.3461], ["H", 0.3333, 0.5, 0.3461], ["H", 0.5, 0.8333, 0.3461], ["H", 0.6667, 0.6667, 0.3461], ["H", 0.6667, 0.1667, 0.3461], ["H", 0.8333, 0.5, 0.3461], ["H", 0.0, 0.8333, 0.3461], ["H", 1.0, 0.3333, 0.3461], ["Ga", 0.002, 0.5021, 0.0034], ["Ga", 0.1692, 0.8381, 0.9978], ["Ga", 0.9983, 0.9958, 0.9985], ["Ga", 0.1654, 0.3318, 0.0019], ["Ga", 0.3344, 0.6683, 0.0024], ["Ga", 0.3321, 0.1674, 0.0007], ["Ga", 0.502, 0.5005, 0.0029], ["Ga", 0.6675, 0.8334, 0.0004], ["Ga", 0.5002, 0.0019, 0.9992], ["Ga", 0.6674, 0.3343, 0.001], ["Ga", 0.8326, 0.6672, 0.9983], ["Ga", 0.8348, 0.1686, 0.9978], ["N", 0.1691, 0.6728, 0.0142], ["N", 0.3341, 0.0012, 0.0137], ["N", 0.1635, 0.164, 0.0141], ["N", 0.3324, 0.4996, 0.0152], ["N", 0.502, 0.8362, 0.0136], ["N", 0.4996, 0.3315, 0.0142], ["N", 0.6691, 0.6676, 0.0144], ["N", 0.8344, 0.0012, 0.0133], ["N", 0.6676, 0.1668, 0.0131], ["N", 0.8331, 0.5025, 0.0145], ["N", 0.0004, 0.8308, 0.013], ["N", 0.0002, 0.3341, 0.0145], ["Ga", 0.1672, 0.6686, 0.0564], ["Ga", 0.3333, 0.9995, 0.0558], ["Ga", 0.1658, 0.1655, 0.0562], ["Ga", 0.3329, 0.4997, 0.0569], ["Ga", 0.5011, 0.8345, 0.0561], ["Ga", 0.4999, 0.3324, 0.0565], ["Ga", 0.6681, 0.6674, 0.0563], ["Ga", 0.8342, 0.0007, 0.0555], ["Ga", 0.6673, 0.1664, 0.0556], ["Ga", 0.8329, 0.5011, 0.0564], ["Ga", 0.0002, 0.8328, 0.0554], ["Ga", 0.9995, 0.3326, 0.0565], ["N", 0.0, 0.5, 0.07], ["N", 0.1667, 0.8333, 0.07], ["N", 0.0, 0.0, 0.07], ["N", 0.1667, 0.3333, 0.07], ["N", 0.3333, 0.6667, 0.07], ["N", 0.3333, 0.1667, 0.07], ["N", 0.5, 0.5, 0.07], ["N", 0.6667, 0.8333, 0.07], ["N", 0.5, 0.0, 0.07], ["N", 0.6667, 0.3333, 0.07], ["N", 0.8333, 0.6667, 0.07], ["N", 0.8333, 0.1667, 0.07], ["Ga", 0.0, 0.5, 0.1123], ["Ga", 0.1667, 0.8333, 0.1123], ["Ga", 0.0, 0.0, 0.1123], ["Ga", 0.1667, 0.3333, 0.1123], ["Ga", 0.3333, 0.6667, 0.1123], ["Ga", 0.3333, 0.1667, 0.1123], ["Ga", 0.5, 0.5, 0.1123], ["Ga", 0.6667, 0.8333, 0.1123], ["Ga", 0.5, 0.0, 0.1123], ["Ga", 0.6667, 0.3333, 0.1123], ["Ga", 0.8333, 0.6667, 0.1123], ["Ga", 0.8333, 0.1667, 0.1123], ["N", 0.1667, 0.6667, 0.1261], ["N", 0.3333, 1.0, 0.1261], ["N", 0.1667, 0.1667, 0.1261], ["N", 0.3333, 0.5, 0.1261], ["N", 0.5, 0.8333, 0.1261], ["N", 0.5, 0.3333, 0.1261], ["N", 0.6667, 0.6667, 0.1261], ["N", 0.8333, 1.0, 0.1261], ["N", 0.6667, 0.1667, 0.1261], ["N", 0.8333, 0.5, 0.1261], ["N", 0.0, 0.8333, 0.1261], ["N", 1.0, 0.3333, 0.1261], ["Ga", 0.1667, 0.6667, 0.1684], ["Ga", 0.3333, 1.0, 0.1684], ["Ga", 0.1667, 0.1667, 0.1684], ["Ga", 0.3333, 0.5, 0.1684], ["Ga", 0.5, 0.8333, 0.1684], ["Ga", 0.5, 0.3333, 0.1684], ["Ga", 0.6667, 0.6667, 0.1684], ["Ga", 0.8333, 1.0, 0.1684], ["Ga", 0.6667, 0.1667, 0.1684], ["Ga", 0.8333, 0.5, 0.1684], ["Ga", 0.0, 0.8333, 0.1684], ["Ga", 1.0, 0.3333, 0.1684], ["N", 0.0, 0.5, 0.1823], ["N", 0.1667, 0.8333, 0.1823], ["N", 0.0, 0.0, 0.1823], ["N", 0.1667, 0.3333, 0.1823], ["N", 0.3333, 0.6667, 0.1823], ["N", 0.3333, 0.1667, 0.1823], ["N", 0.5, 0.5, 0.1823], ["N", 0.6667, 0.8333, 0.1823], ["N", 0.5, 0.0, 0.1823], ["N", 0.6667, 0.3333, 0.1823], ["N", 0.8333, 0.6667, 0.1823], ["N", 0.8333, 0.1667, 0.1823], ["Ga", 0.0, 0.5, 0.2246], ["Ga", 0.1667, 0.8333, 0.2246], ["Ga", 0.0, 0.0, 0.2246], ["Ga", 0.1667, 0.3333, 0.2246], ["Ga", 0.3333, 0.6667, 0.2246], ["Ga", 0.3333, 0.1667, 0.2246], ["Ga", 0.5, 0.5, 0.2246], ["Ga", 0.6667, 0.8333, 0.2246], ["Ga", 0.5, 0.0, 0.2246], ["Ga", 0.6667, 0.3333, 0.2246], ["Ga", 0.8333, 0.6667, 0.2246], ["Ga", 0.8333, 0.1667, 0.2246], ["N", 0.1667, 0.6667, 0.2384], ["N", 0.3333, 1.0, 0.2384], ["N", 0.1667, 0.1667, 0.2384], ["N", 0.3333, 0.5, 0.2384], ["N", 0.5, 0.8333, 0.2384], ["N", 0.5, 0.3333, 0.2384], ["N", 0.6667, 0.6667, 0.2384], ["N", 0.8333, 1.0, 0.2384], ["N", 0.6667, 0.1667, 0.2384], ["N", 0.8333, 0.5, 0.2384], ["N", 0.0, 0.8333, 0.2384], ["N", 1.0, 0.3333, 0.2384], ["H", 0.3333, 1.0, 0.2605], ["H", 0.1667, 0.1667, 0.2605], ["H", 0.3333, 0.5, 0.2605], ["H", 0.5, 0.8333, 0.2605], ["H", 0.6667, 0.6667, 0.2605], ["H", 0.6667, 0.1667, 0.2605], ["H", 0.8333, 0.5, 0.2605], ["H", 0.0, 0.8333, 0.2605], ["H", 1.0, 0.3333, 0.2605], ["O", 0.4942, 0.0051, 0.9593], ["N", 0.4803, 0.0317, 0.8537], ["Nb", 0.7012, 0.711, 0.8553], ["Mg", 0.3614, 0.2391, 0.7185], ["N", 0.4516, 0.8271, 0.7125], ["N", 0.7314, 0.1585, 0.7566], ["Nb", 0.3912, 0.463, 0.7696], ["O", 0.2915, 0.1097, 0.6447], ["Nb", 0.3223, 0.0381, 0.8593], ["Nb", 0.6441, 0.2188, 0.7291], ["Mg", 0.3831, 0.6503, 0.8838], ["O", 0.8254, 0.4513, 0.8027], ["Nb", 0.8146, 0.8005, 0.7852], ["O", 0.5642, 0.5437, 0.749], ["O", 0.5063, 0.5309, 0.8574], ["N", 0.0022, 0.9759, 0.9576], ["O", 0.0037, 0.6608, 0.9168], ["N", 0.8657, 0.988, 0.7877], ["O", 0.6954, 0.3656, 0.9616], ["O", 0.8331, 0.9099, 0.8579], ["O", 0.1635, 0.5246, 0.9164], ["Nb", 0.8027, 0.8277, 0.9341], ["O", 0.1801, 0.3932, 0.6489], ["O", 0.294, 0.3089, 0.7488], ["Mg", 0.1831, 0.6231, 0.7687], ["Mg", 0.1788, 0.6841, 0.9392], ["Nb", 0.1656, 0.8471, 0.7959], ["O", 0.9775, 0.797, 0.8014], ["O", 0.1397, 0.1414, 0.9106], ["N", 0.3121, 0.0187, 0.9039], ["O", 0.8476, 0.7104, 0.7494], ["N", 0.6743, 0.6543, 0.6959], ["O", 0.3569, 0.7842, 0.9105], ["Nb", 0.6279, 0.9899, 0.8578], ["Nb", 0.3363, 0.4993, 0.9454], ["Nb", 0.6803, 0.0223, 0.6675], ["O", 0.1899, 0.1309, 0.6978], ["O", 0.5287, 0.9867, 0.6455], ["N", 0.8379, 0.6515, 0.8571], ["Nb", 0.9117, 0.122, 0.8217], ["O", 0.4447, 0.1203, 0.7349], ["Mg", 0.9508, 0.5873, 0.8283], ["N", 0.73, 0.3956, 0.746], ["O", 0.8617, 0.1858, 0.9595], ["O", 0.3327, 0.5866, 0.763], ["O", 0.3566, 0.2273, 0.8594], ["O", 0.6974, 0.8556, 0.6447], ["N", 0.8025, 0.6556, 0.6463], ["Nb", 0.8698, 0.3563, 0.777], ["O", 0.9826, 0.8174, 0.689], ["O", 0.8255, 0.6619, 0.9569], ["O", 0.8262, 0.1447, 0.6454], ["Nb", 0.0032, 0.6458, 0.6717], ["O", 0.9946, 0.892, 0.8995], ["O", 0.6589, 0.3515, 0.6445], ["O", 0.8349, 0.9982, 0.9166], ["O", 0.8346, 0.5359, 0.6949], ["O", 0.4724, 0.9236, 0.7686], ["Nb", 0.5597, 0.7424, 0.7177], ["O", 0.3912, 0.5634, 0.7003], ["Nb", 0.655, 0.9782, 0.7769], ["O", 0.1518, 0.8456, 0.8568], ["N", 0.1985, 0.8152, 0.7559], ["N", 0.9596, 0.2845, 0.8032], ["O", 0.1273, 0.8042, 0.6465], ["Nb", 0.9812, 0.073, 0.8817], ["Nb", 0.9975, 0.7375, 0.881], ["O", 0.7109, 0.7141, 0.9033], ["O", 0.6446, 0.8105, 0.755], ["O", 0.0167, 0.5546, 0.8653], ["Nb", 0.161, 0.9977, 0.6724], ["Nb", 0.7296, 0.5564, 0.7288], ["O", 0.9723, 0.5184, 0.6435], ["O", 0.6724, 0.8139, 0.9608], ["O", 0.3083, 0.1519, 0.9609], ["O", 0.2815, 0.0136, 0.8142], ["Nb", 0.0644, 0.4328, 0.8848], ["O", 0.3215, 0.651, 0.9624], ["N", 0.6763, 0.0162, 0.8167], ["O", 0.9914, 0.9743, 0.6483], ["O", 0.9904, 0.247, 0.902], ["O", 0.5514, 0.3641, 0.7014], ["O", 0.6871, 0.1622, 0.6936], ["O", 0.3523, 0.682, 0.645], ["O", 0.2658, 0.9309, 0.6968], ["Nb", 0.442, 0.9691, 0.9206], ["O", 0.396, 0.5161, 0.9093], ["O", 0.0051, 0.5271, 0.9634], ["N", 0.0771, 0.1593, 0.8471], ["O", 0.352, 0.3979, 0.8084], ["O", 0.1466, 0.6791, 0.8082], ["Mg", 0.7949, 0.1784, 0.9203], ["O", 0.1909, 0.8571, 0.957], ["Nb", 0.176, 0.0213, 0.9367], ["Nb", 0.332, 0.3814, 0.8492], ["Nb", 0.8133, 0.8012, 0.6698], ["O", 0.1372, 0.6057, 0.6898], ["O", 0.8442, 0.3801, 0.9117], ["Nb", 0.6289, 0.4732, 0.6666], ["O", 0.7167, 0.907, 0.6967], ["O", 0.0151, 0.4727, 0.7547], ["O", 0.493, 0.4823, 0.6452], ["O", 0.8281, 0.134, 0.8617], ["O", 0.1772, 0.3335, 0.961], ["O", 0.4833, 0.4987, 0.9636], ["O", 0.6166, 0.0529, 0.9018], ["Mg", 0.0158, 0.1713, 0.9419], ["Nb", 0.3507, 0.9107, 0.7303], ["N", 0.2206, 0.4611, 0.8618], ["Nb", 0.8514, 0.4959, 0.9412], ["Nb", 0.2623, 0.551, 0.6726], ["N", 0.6833, 0.7061, 0.8136], ["O", 0.5515, 0.7976, 0.864]]}, "structure_after_r2scan": {"lattice_angstrom": [[9.567, 5.524, 0.0], [-9.567, 5.524, 0.0], [0.0, 0.0, 46.261]], "sites_fractional": [["Ga", 0.9948, 0.5003, 0.6051], ["Ga", 0.1619, 0.8291, 0.6069], ["Ga", 0.9982, 0.9991, 0.6082], ["Ga", 0.1671, 0.34, 0.6094], ["Ga", 0.3357, 0.6693, 0.6052], ["Ga", 0.3291, 0.1609, 0.6069], ["Ga", 0.4965, 0.4973, 0.6047], ["Ga", 0.668, 0.8336, 0.6054], ["Ga", 0.5001, 0.9981, 0.6064], ["Ga", 0.6648, 0.3335, 0.6057], ["Ga", 0.8296, 0.6648, 0.606], ["Ga", 0.8329, 0.1657, 0.6059], ["N", 0.166, 0.6653, 0.5927], ["N", 0.3317, 0.9944, 0.593], ["N", 0.1642, 0.1703, 0.5947], ["N", 0.3311, 0.4999, 0.5925], ["N", 0.5019, 0.8341, 0.592], ["N", 0.4943, 0.3278, 0.5924], ["N", 0.663, 0.6651, 0.5919], ["N", 0.8356, 0.0012, 0.5922], ["N", 0.666, 0.1669, 0.5929], ["N", 0.8293, 0.4995, 0.5913], ["N", 0.9978, 0.8333, 0.5926], ["N", 0.9993, 0.3342, 0.5937], ["Ga", 0.1667, 0.667, 0.5504], ["Ga", 0.3332, 0.999, 0.5507], ["Ga", 0.1659, 0.1675, 0.5516], ["Ga", 0.3325, 0.4995, 0.5504], ["Ga", 0.5006, 0.8337, 0.5501], ["Ga", 0.499, 0.3322, 0.5504], ["Ga", 0.6665, 0.6667, 0.5501], ["Ga", 0.8344, 0.0002, 0.5504], ["Ga", 0.6666, 0.1667, 0.5505], ["Ga", 0.8326, 0.5002, 0.5498], ["Ga", 0.9997, 0.8336, 0.5507], ["Ga", 0.0005, 0.3334, 0.5509], ["N", 0.0, 0.5, 0.5365], ["N", 0.1667, 0.8333, 0.5365], ["N", 0.0, 0.0, 0.5365], ["N", 0.1667, 0.3333, 0.5365], ["N", 0.3333, 0.6667, 0.5365], ["N", 0.3333, 0.1667, 0.5365], ["N", 0.5, 0.5, 0.5365], ["N", 0.6667, 0.8333, 0.5365], ["N", 0.5, 0.0, 0.5365], ["N", 0.6667, 0.3333, 0.5365], ["N", 0.8333, 0.6667, 0.5365], ["N", 0.8333, 0.1667, 0.5365], ["Ga", 0.0, 0.5, 0.4942], ["Ga", 0.1667, 0.8333, 0.4942], ["Ga", 0.0, 0.0, 0.4942], ["Ga", 0.1667, 0.3333, 0.4942], ["Ga", 0.3333, 0.6667, 0.4942], ["Ga", 0.3333, 0.1667, 0.4942], ["Ga", 0.5, 0.5, 0.4942], ["Ga", 0.6667, 0.8333, 0.4942], ["Ga", 0.5, 0.0, 0.4942], ["Ga", 0.6667, 0.3333, 0.4942], ["Ga", 0.8333, 0.6667, 0.4942], ["Ga", 0.8333, 0.1667, 0.4942], ["N", 0.1667, 0.6667, 0.4804], ["N", 0.3333, 1.0, 0.4804], ["N", 0.1667, 0.1667, 0.4804], ["N", 0.3333, 0.5, 0.4804], ["N", 0.5, 0.8333, 0.4804], ["N", 0.5, 0.3333, 0.4804], ["N", 0.6667, 0.6667, 0.4804], ["N", 0.8333, 1.0, 0.4804], ["N", 0.6667, 0.1667, 0.4804], ["N", 0.8333, 0.5, 0.4804], ["N", 0.0, 0.8333, 0.4804], ["N", 1.0, 0.3333, 0.4804], ["Ga", 0.1667, 0.6667, 0.4381], ["Ga", 0.3333, 1.0, 0.4381], ["Ga", 0.1667, 0.1667, 0.4381], ["Ga", 0.3333, 0.5, 0.4381], ["Ga", 0.5, 0.8333, 0.4381], ["Ga", 0.5, 0.3333, 0.4381], ["Ga", 0.6667, 0.6667, 0.4381], ["Ga", 0.8333, 1.0, 0.4381], ["Ga", 0.6667, 0.1667, 0.4381], ["Ga", 0.8333, 0.5, 0.4381], ["Ga", 0.0, 0.8333, 0.4381], ["Ga", 1.0, 0.3333, 0.4381], ["N", 0.0, 0.5, 0.4242], ["N", 0.1667, 0.8333, 0.4242], ["N", 0.0, 0.0, 0.4242], ["N", 0.1667, 0.3333, 0.4242], ["N", 0.3333, 0.6667, 0.4242], ["N", 0.3333, 0.1667, 0.4242], ["N", 0.5, 0.5, 0.4242], ["N", 0.6667, 0.8333, 0.4242], ["N", 0.5, 0.0, 0.4242], ["N", 0.6667, 0.3333, 0.4242], ["N", 0.8333, 0.6667, 0.4242], ["N", 0.8333, 0.1667, 0.4242], ["Ga", 0.0, 0.5, 0.3819], ["Ga", 0.1667, 0.8333, 0.3819], ["Ga", 0.0, 0.0, 0.3819], ["Ga", 0.1667, 0.3333, 0.3819], ["Ga", 0.3333, 0.6667, 0.3819], ["Ga", 0.3333, 0.1667, 0.3819], ["Ga", 0.5, 0.5, 0.3819], ["Ga", 0.6667, 0.8333, 0.3819], ["Ga", 0.5, 0.0, 0.3819], ["Ga", 0.6667, 0.3333, 0.3819], ["Ga", 0.8333, 0.6667, 0.3819], ["Ga", 0.8333, 0.1667, 0.3819], ["N", 0.1667, 0.6667, 0.3681], ["N", 0.3333, 1.0, 0.3681], ["N", 0.1667, 0.1667, 0.3681], ["N", 0.3333, 0.5, 0.3681], ["N", 0.5, 0.8333, 0.3681], ["N", 0.5, 0.3333, 0.3681], ["N", 0.6667, 0.6667, 0.3681], ["N", 0.8333, 1.0, 0.3681], ["N", 0.6667, 0.1667, 0.3681], ["N", 0.8333, 0.5, 0.3681], ["N", 0.0, 0.8333, 0.3681], ["N", 1.0, 0.3333, 0.3681], ["H", 0.3333, 1.0, 0.3461], ["H", 0.1667, 0.1667, 0.3461], ["H", 0.3333, 0.5, 0.3461], ["H", 0.5, 0.8333, 0.3461], ["H", 0.6667, 0.6667, 0.3461], ["H", 0.6667, 0.1667, 0.3461], ["H", 0.8333, 0.5, 0.3461], ["H", 0.0, 0.8333, 0.3461], ["H", 1.0, 0.3333, 0.3461], ["Ga", 0.0034, 0.503, 0.0031], ["Ga", 0.1698, 0.8375, 0.9987], ["Ga", 0.0003, 0.9958, 0.9984], ["Ga", 0.1676, 0.3332, 0.0019], ["Ga", 0.3363, 0.6689, 0.0024], ["Ga", 0.3336, 0.1677, 0.0009], ["Ga", 0.5032, 0.5017, 0.0026], ["Ga", 0.6701, 0.8348, 0.9999], ["Ga", 0.5011, 0.0021, 0.9971], ["Ga", 0.6701, 0.3359, 0.0002], ["Ga", 0.8343, 0.6681, 0.9982], ["Ga", 0.8375, 0.1693, 0.9978], ["N", 0.1708, 0.6726, 0.0144], ["N", 0.3371, 0.0019, 0.0134], ["N", 0.1655, 0.1648, 0.0141], ["N", 0.3342, 0.5005, 0.0154], ["N", 0.5044, 0.8381, 0.013], ["N", 0.502, 0.3328, 0.0138], ["N", 0.6708, 0.6688, 0.0142], ["N", 0.8366, 0.0018, 0.0133], ["N", 0.6682, 0.1668, 0.0122], ["N", 0.8349, 0.5036, 0.0144], ["N", 0.0013, 0.8309, 0.0134], ["N", 0.0023, 0.3355, 0.0145], ["Ga", 0.1673, 0.6684, 0.0564], ["Ga", 0.3341, 0.9997, 0.0556], ["Ga", 0.1658, 0.1656, 0.0561], ["Ga", 0.333, 0.4998, 0.0569], ["Ga", 0.5015, 0.8352, 0.0556], ["Ga", 0.5003, 0.3327, 0.0562], ["Ga", 0.6684, 0.6677, 0.0561], ["Ga", 0.8344, 0.0007, 0.0553], ["Ga", 0.6669, 0.1661, 0.055], ["Ga", 0.833, 0.5012, 0.0563], ["Ga", 0.0, 0.8328, 0.0555], ["Ga", 0.9997, 0.3328, 0.0563], ["N", 0.0, 0.5, 0.07], ["N", 0.1667, 0.8333, 0.07], ["N", 0.0, 0.0, 0.07], ["N", 0.1667, 0.3333, 0.07], ["N", 0.3333, 0.6667, 0.07], ["N", 0.3333, 0.1667, 0.07], ["N", 0.5, 0.5, 0.07], ["N", 0.6667, 0.8333, 0.07], ["N", 0.5, 0.0, 0.07], ["N", 0.6667, 0.3333, 0.07], ["N", 0.8333, 0.6667, 0.07], ["N", 0.8333, 0.1667, 0.07], ["Ga", 0.0, 0.5, 0.1123], ["Ga", 0.1667, 0.8333, 0.1123], ["Ga", 0.0, 0.0, 0.1123], ["Ga", 0.1667, 0.3333, 0.1123], ["Ga", 0.3333, 0.6667, 0.1123], ["Ga", 0.3333, 0.1667, 0.1123], ["Ga", 0.5, 0.5, 0.1123], ["Ga", 0.6667, 0.8333, 0.1123], ["Ga", 0.5, 0.0, 0.1123], ["Ga", 0.6667, 0.3333, 0.1123], ["Ga", 0.8333, 0.6667, 0.1123], ["Ga", 0.8333, 0.1667, 0.1123], ["N", 0.1667, 0.6667, 0.1261], ["N", 0.3333, 1.0, 0.1261], ["N", 0.1667, 0.1667, 0.1261], ["N", 0.3333, 0.5, 0.1261], ["N", 0.5, 0.8333, 0.1261], ["N", 0.5, 0.3333, 0.1261], ["N", 0.6667, 0.6667, 0.1261], ["N", 0.8333, 1.0, 0.1261], ["N", 0.6667, 0.1667, 0.1261], ["N", 0.8333, 0.5, 0.1261], ["N", 0.0, 0.8333, 0.1261], ["N", 1.0, 0.3333, 0.1261], ["Ga", 0.1667, 0.6667, 0.1684], ["Ga", 0.3333, 1.0, 0.1684], ["Ga", 0.1667, 0.1667, 0.1684], ["Ga", 0.3333, 0.5, 0.1684], ["Ga", 0.5, 0.8333, 0.1684], ["Ga", 0.5, 0.3333, 0.1684], ["Ga", 0.6667, 0.6667, 0.1684], ["Ga", 0.8333, 1.0, 0.1684], ["Ga", 0.6667, 0.1667, 0.1684], ["Ga", 0.8333, 0.5, 0.1684], ["Ga", 0.0, 0.8333, 0.1684], ["Ga", 1.0, 0.3333, 0.1684], ["N", 0.0, 0.5, 0.1823], ["N", 0.1667, 0.8333, 0.1823], ["N", 0.0, 0.0, 0.1823], ["N", 0.1667, 0.3333, 0.1823], ["N", 0.3333, 0.6667, 0.1823], ["N", 0.3333, 0.1667, 0.1823], ["N", 0.5, 0.5, 0.1823], ["N", 0.6667, 0.8333, 0.1823], ["N", 0.5, 0.0, 0.1823], ["N", 0.6667, 0.3333, 0.1823], ["N", 0.8333, 0.6667, 0.1823], ["N", 0.8333, 0.1667, 0.1823], ["Ga", 0.0, 0.5, 0.2246], ["Ga", 0.1667, 0.8333, 0.2246], ["Ga", 0.0, 0.0, 0.2246], ["Ga", 0.1667, 0.3333, 0.2246], ["Ga", 0.3333, 0.6667, 0.2246], ["Ga", 0.3333, 0.1667, 0.2246], ["Ga", 0.5, 0.5, 0.2246], ["Ga", 0.6667, 0.8333, 0.2246], ["Ga", 0.5, 0.0, 0.2246], ["Ga", 0.6667, 0.3333, 0.2246], ["Ga", 0.8333, 0.6667, 0.2246], ["Ga", 0.8333, 0.1667, 0.2246], ["N", 0.1667, 0.6667, 0.2384], ["N", 0.3333, 1.0, 0.2384], ["N", 0.1667, 0.1667, 0.2384], ["N", 0.3333, 0.5, 0.2384], ["N", 0.5, 0.8333, 0.2384], ["N", 0.5, 0.3333, 0.2384], ["N", 0.6667, 0.6667, 0.2384], ["N", 0.8333, 1.0, 0.2384], ["N", 0.6667, 0.1667, 0.2384], ["N", 0.8333, 0.5, 0.2384], ["N", 0.0, 0.8333, 0.2384], ["N", 1.0, 0.3333, 0.2384], ["H", 0.3333, 1.0, 0.2605], ["H", 0.1667, 0.1667, 0.2605], ["H", 0.3333, 0.5, 0.2605], ["H", 0.5, 0.8333, 0.2605], ["H", 0.6667, 0.6667, 0.2605], ["H", 0.6667, 0.1667, 0.2605], ["H", 0.8333, 0.5, 0.2605], ["H", 0.0, 0.8333, 0.2605], ["H", 1.0, 0.3333, 0.2605], ["O", 0.4946, 0.0018, 0.9565], ["N", 0.4857, 0.0218, 0.8594], ["Nb", 0.7148, 0.719, 0.8548], ["Mg", 0.3645, 0.2468, 0.718], ["N", 0.4461, 0.8125, 0.7134], ["N", 0.7912, 0.1777, 0.7562], ["Nb", 0.3929, 0.4612, 0.7703], ["O", 0.2938, 0.1075, 0.6449], ["Nb", 0.3352, 0.046, 0.8603], ["Nb", 0.643, 0.1863, 0.7342], ["Mg", 0.4066, 0.6545, 0.8833], ["O", 0.8224, 0.4401, 0.8045], ["Nb", 0.8226, 0.8058, 0.7829], ["O", 0.5605, 0.5458, 0.7483], ["O", 0.5226, 0.5426, 0.8573], ["N", 0.0069, 0.9764, 0.9575], ["O", 0.0145, 0.6689, 0.9169], ["N", 0.8769, 0.0021, 0.7868], ["O", 0.7061, 0.37, 0.9611], ["O", 0.8396, 0.9204, 0.857], ["O", 0.173, 0.5265, 0.9173], ["Nb", 0.8111, 0.8302, 0.9337], ["O", 0.1803, 0.3923, 0.649], ["O", 0.2915, 0.3082, 0.7494], ["Mg", 0.1953, 0.6347, 0.7717], ["Mg", 0.1867, 0.688, 0.9395], ["Nb", 0.1797, 0.8613, 0.7996], ["O", 0.9985, 0.8336, 0.798], ["O", 0.1482, 0.1405, 0.9108], ["N", 0.3062, 0.0046, 0.9041], ["O", 0.8359, 0.69, 0.751], ["N", 0.6788, 0.6578, 0.6965], ["O", 0.3734, 0.7837, 0.9097], ["Nb", 0.6484, 0.997, 0.8575], ["Nb", 0.338, 0.5005, 0.9448], ["Nb", 0.6792, 0.0191, 0.6679], ["O", 0.192, 0.1308, 0.6976], ["O", 0.528, 0.9868, 0.6459], ["N", 0.8542, 0.6619, 0.8573], ["Nb", 0.932, 0.1355, 0.8224], ["O", 0.4393, 0.1217, 0.729], ["Mg", 0.9517, 0.5754, 0.8298], ["N", 0.7124, 0.3722, 0.7483], ["O", 0.8709, 0.1864, 0.9597], ["O", 0.3397, 0.5904, 0.7654], ["O", 0.3776, 0.2377, 0.8619], ["O", 0.6951, 0.8554, 0.6449], ["N", 0.8035, 0.656, 0.6467], ["Nb", 0.8885, 0.3647, 0.7782], ["O", 0.9804, 0.8176, 0.6892], ["O", 0.8311, 0.6662, 0.9568], ["O", 0.8251, 0.1457, 0.6461], ["Nb", 0.0045, 0.6467, 0.6723], ["O", 0.9984, 0.8925, 0.899], ["O", 0.6571, 0.3523, 0.645], ["O", 0.8481, 0.0034, 0.9161], ["O", 0.8372, 0.5357, 0.6962], ["O", 0.5355, 0.0003, 0.756], ["Nb", 0.5584, 0.7342, 0.7191], ["O", 0.3917, 0.5549, 0.6998], ["Nb", 0.6984, 0.0011, 0.7762], ["O", 0.1599, 0.8586, 0.8536], ["N", 0.2363, 0.8368, 0.761], ["N", 0.9855, 0.3026, 0.8053], ["O", 0.1256, 0.8028, 0.6464], ["Nb", 0.9941, 0.0774, 0.8823], ["Nb", 0.0154, 0.7457, 0.8803], ["O", 0.7164, 0.7213, 0.9023], ["O", 0.6544, 0.818, 0.7562], ["O", 0.0335, 0.5645, 0.8665], ["Nb", 0.1602, 0.9967, 0.6724], ["Nb", 0.7219, 0.5313, 0.7296], ["O", 0.972, 0.5188, 0.644], ["O", 0.6832, 0.8207, 0.9604], ["O", 0.3132, 0.1511, 0.961], ["O", 0.3094, 0.0307, 0.8156], ["Nb", 0.0792, 0.4383, 0.885], ["O", 0.3254, 0.6527, 0.9626], ["N", 0.6817, 0.0291, 0.8162], ["O", 0.9938, 0.9774, 0.6485], ["O", 0.0045, 0.2535, 0.9025], ["O", 0.5521, 0.3824, 0.7018], ["O", 0.6799, 0.1461, 0.6965], ["O", 0.3533, 0.681, 0.6452], ["O", 0.2475, 0.9121, 0.6969], ["Nb", 0.4566, 0.9707, 0.9169], ["O", 0.4017, 0.5112, 0.9091], ["O", 0.0092, 0.53, 0.9633], ["N", 0.0911, 0.16, 0.8472], ["O", 0.3658, 0.3977, 0.8096], ["O", 0.1421, 0.6821, 0.8099], ["Mg", 0.8101, 0.1888, 0.9208], ["O", 0.1883, 0.8537, 0.9583], ["Nb", 0.1826, 0.0171, 0.9375], ["Nb", 0.3495, 0.3875, 0.85], ["Nb", 0.8106, 0.801, 0.6714], ["O", 0.1367, 0.603, 0.6897], ["O", 0.8565, 0.3871, 0.9111], ["Nb", 0.6304, 0.4795, 0.6663], ["O", 0.7144, 0.9039, 0.697], ["O", 0.0242, 0.4954, 0.756], ["O", 0.4933, 0.4853, 0.6449], ["O", 0.8475, 0.1483, 0.8611], ["O", 0.1828, 0.3345, 0.9613], ["O", 0.4859, 0.5039, 0.9635], ["O", 0.6412, 0.0568, 0.9016], ["Mg", 0.0246, 0.1711, 0.942], ["Nb", 0.3551, 0.9148, 0.7286], ["N", 0.2354, 0.4656, 0.8624], ["Nb", 0.8593, 0.5025, 0.9403], ["Nb", 0.2638, 0.5494, 0.673], ["N", 0.7024, 0.7128, 0.8127], ["O", 0.568, 0.8031, 0.8626]]}, "definitions": "The barrier for holes is the channel's valence edge less the insulator's, and that for electrons is the insulator's conduction edge less the channel's. By our own rule, the glass's valence edge passes over one filled level for every 20 anions, which in oxides usually puts it 0.2 to 0.7 eV under the highest, and with nitrogen can put it further. Its conduction edge passes over up to as many empty levels that are spread over fewer than ten atoms.", "run_times": ["r²SCAN and HSE06 on the channel's crystal (4 atoms): 11 s on 16 vCPUs (Intel Xeon).", "melt, quench and vibrations of the glass with PET-MAD, 6 runs (105 atoms): 1,789 to 2,000 s each on 4 vCPUs (AMD EPYC).", "r²SCAN relaxation of the glass in the DFT code, 6 runs (105 atoms): 423 to 779 s each on 16 vCPUs (AMD EPYC, Intel Xeon).", "levels of the glass in the DFT code, once with HSE06 and twice with dielectric-dependent PBE0, 6 runs (105 atoms): 432 to 532 s each on 16 vCPUs (AMD EPYC, Intel Xeon).", "melt and quench of the insulator on the channel with PET-MAD, 10 runs (281 atoms): 1,163 to 2,845 s each on 16 vCPUs (AMD EPYC).", "r²SCAN relaxation of the stack in the DFT code, 10 runs (371 atoms): 392 to 809 s each on 16 vCPUs (AMD EPYC, Intel Xeon)."]}